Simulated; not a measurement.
{"formula": "SrCrCmZrO6", "space_group": "R3m", "property": "relaxed structure and formation energy", "method": {"name": "r²SCAN+U (U = 1 eV on Cr)", "program": "dft", "known_error": "On oxides and halides with a U in our tests, it missed measured formation enthalpies by 0.03 eV per atom and volumes by 1% on average."}, "notes": ["DFT took every step of the relaxation. No distortion of lower symmetry was looked for, except any that an order of spins or orbitals brings, so the crystal may be unstable against one.", "The values with spin–orbit coupling rest on a further run, with no atom moved and the spins started along c. All the others leave it out. With Pa to Cm we haven't tested the coupling's effect on the formation energy against measurement, and it can differ much between functionals and between programs.", "The hull is built from a list of measured and predicted phases of these elements, in the same method. Most of those were relaxed by a learned potential and then loosely by DFT, which in a few left the potential's cell as it was.", "The energies of the metals with a U, and of O₂, F₂ and Cl₂, each have a shift that is fitted to measured formation enthalpies.", "The density takes Cm's mass number as 247.", "A label such as O1 counts that element's sites, in the structure's order.", "Nearly all the compounds of Cm from which the hull is built are copies of like elements' compounds, so a missing competing phase is likelier than usual.", "Curium has no stable isotope, so this crystal is radioactive.", "Its gap is called direct or indirect in the zone of the magnetic cell, which is twice as large as the crystal's primitive cell and folds its bands.", "In our tests on oxides, the gap in r²SCAN with a U missed measured ones by 0.5 eV on average, and was about as often too wide as too narrow.", "With spin–orbit coupling a gap in r²SCAN+U is usually too narrow, so it needn't be nearer the real one than the gap without.", "r²SCAN+U can choose the wrong magnetic order, or give one to a crystal that really has none."], "values": {"formation_energy_eV_per_atom": -3.256, "energy_above_hull_meV_per_atom": 117, "band_gap_eV": 2.67, "gap_is_direct": true, "least_direct_gap_eV": 2.67, "density_g_per_cm3": 7.36, "volume_Å3_per_atom": 12.94, "magnetic_order": "antiferromagnetic", "kind_of_order_is_decided_in_this_method": true, "net_moment_μB_per_formula_unit": 0.0, "formation_energy_with_spin_orbit_eV_per_atom": -3.246, "band_gap_with_spin_orbit_eV": 2.49, "dimensions_of_bonding": 3, "is_polar": true, "nearest_neighbours_Å": {"Cr–O": 1.95, "Zr–O": 2.01, "Cm–O": 2.37, "Sr–O": 2.74}, "neighbours": {"Sr": "12 O (3 at 2.74, 6 at 2.82 and 3 at 3.01 Å) [SrO₁₂ cuboctahedron]", "Cr": "6 O (3 at 1.95 and 3 at 1.97 Å) [CrO₆ octahedron, angles 88 to 94°]", "Cm": "9 O (3 at 2.37 and 6 at 2.84 Å)", "Zr": "6 O (3 at 2.01 and 3 at 2.12 Å) [ZrO₆ octahedron, angles 80 to 93°]", "O1": "1 Cr at 1.97 Å, 1 Zr at 2.12 Å, 1 Cm at 2.37 Å and 2 Sr at 2.82 Å", "O2": "1 Cr at 1.95 Å, 1 Zr at 2.01 Å (Cr–O–Zr 177°), 2 Sr at 2.74 and 3.01 Å and 2 Cm at 2.84 Å"}, "shortest_distances_of_other_pairs_Å": {"Cm–Zr": 3.19, "Cr–Cm": 3.32, "Sr–Cr": 3.42, "Sr–Zr": 3.43, "Sr–Cm": 3.83, "Cr–Zr": 3.96}, "lowest_mixture_of_other_formulas": [{"formula": "CrCmO3", "space_group": "Pnma", "share_of_atoms": 0.5, "formation_energy_eV_per_atom": -3.066, "structure_is_by_analogy": true}, {"formula": "SrZrO3", "space_group": "Pnma", "share_of_atoms": 0.5, "formation_energy_eV_per_atom": -3.681, "structure_is_from": "the Materials Project"}], "energy_above_that_mixture_meV_per_atom": 117}, "structure": {"cell": {"a": 5.608, "c": 14.257}, "sites": [["Sr", "3a", 0, 0, 0], ["Cr", "3a", 0, 0, 0.2401], ["Cm", "3a", 0, 0, 0.5231], ["Zr", "3a", 0, 0, 0.7467], ["O", "9b", 0.1711, 0.8289, 0.314], ["O", "9b", 0.1723, 0.8277, 0.8248]], "relaxed_in": "r²SCAN+U (U = 1 eV on Cr)", "before_relaxation": {"source": "a guess, made by putting other elements into another crystal's structure, with its cell estimated from like compounds, by learned potentials and a fit to DFT's volumes", "space_group": "F-43m", "cell": {"a": 7.981}, "sites": [["Sr", "4a", 0, 0, 0], ["Cr", "4c", 0.25, 0.25, 0.25], ["Cm", "4b", 0.5, 0.5, 0.5], ["Zr", "4d", 0.75, 0.75, 0.75], ["O", "24g", 0.0061, 0.25, 0.25]]}}, "notes_on_the_results": {"notes": ["The crystal's relaxation began in space group F-43m with 10 atoms in the primitive cell, and didn't keep that symmetry.", "Through its 12 O, Sr shares faces with 4 Cr, 3 Cm and 4 Zr, edges with 3 Cm, and corners with 12 Sr. Through its 6 O, Cr shares faces with 4 Sr and 3 Cm, and corners with 6 Zr. Through its 9 O, Cm shares faces with 3 Sr, 3 Cr and 1 Zr, edges with 3 Sr and 3 Zr, and corners with 6 Cm. Through its 6 O, Zr shares faces with 4 Sr and 1 Cm, edges with 3 Cm, and corners with 6 Cr.", "The formation energy is relative to fcc Sr (ferromagnetic in r²SCAN, unlike the real metal; the moments lower that metal by about 8 meV per Sr atom), Cr's fitted energy, antiferromagnetic distorted double hcp Cm, ω-Zr (not its usual form) and O₂'s fitted energy.", "Another structure of this formula, one built by analogy with a form of SrSmCrZrO₆, in space group F-43m, lies 27 meV per atom above the crystal.", "Occupations of the d shells' natural orbitals, out of 1 for each spin, with U = 1 eV on Cr: Cr, majority 0.98, 0.97 × 2, 0.30 × 2 and minority 0.25 × 2, 0.10 × 3."]}, "run_times": {"relaxation_and_ground_state": ["r²SCAN+U single point, 13 runs (spin-polarised): from 18 s (10 atoms, 4×4×4 k-mesh, light settings) to 1.7 min (40 atoms, 16 k-points, light settings) on 4 vCPUs (Intel Xeon), summing to 8.6 min.", "r²SCAN+U single point, 3 runs (spin-polarised): from 56 s (20 atoms, 256 k-points) to 3.0 min (40 atoms, 128 k-points) on 16 vCPUs (Intel Xeon), summing to 5.0 min.", "r²SCAN+U relaxation (10 atoms, 4×4×4 k-mesh, spin-polarised, 4 steps): 44 s on 4 vCPUs (Intel Xeon).", "r²SCAN+U relaxation, 2 runs (20 atoms, 256 k-points, spin-polarised): 4.2 min (6 steps) and 4.6 min (16 steps) on 16 vCPUs.", "r²SCAN+U single point with band energies, 2 runs (20 atoms, 256 k-points, spin-polarised): 41 s (bands at 46 k-points) and 2.0 min (bands at 38 k-points) on 16 vCPUs.", "r²SCAN+U single point with band energies (20 atoms, 36 k-points, bands at 9 k-points, spin-polarised): 98 s on 4 vCPUs (Intel Xeon).", "r²SCAN+U+SOC single point with band energies, 2 runs (20 atoms, 36 k-points): 76 s (bands at 9 k-points) and 8.0 min (with a search for the band edges over many further k-points) on 16 vCPUs (Intel Xeon).", "Together these used 7.6 vCPU-hours."]}}